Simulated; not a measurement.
{"formula": "Ca2Pd2Cu", "space_group": "C2/c", "property": "orbital make-up of the electronic states", "method": {"name": "r²SCAN, with Löwdin's projections of the states", "program": "our DFT code", "known_error": "In our tests on 61 crystals, our DFT code and VASP agreed within 0.05 eV on a centre and 1 point on a share nine times in ten, but another choice of orbitals often changes a share by 10 to 60% of itself, and typically moves a centre by 0.1 eV, or by 0.3 for an early metal's d and 0.7 for a metal's p."}, "notes": ["Our DFT code projects the states on free atoms' orbitals, made orthogonal by Löwdin's method, and our own script averages over energy, so counts and shares are approximate.", "A shell's centre is the mean energy of the middle 80% of its filled states, over all its element's atoms, and its marks are the means around their 10% and 90% points. Its count includes its share of the bonds, so a formally empty shell has one too.", "Energies are from the Fermi level, and states are counted down to −12 eV. A shell may have gaps between its marks, so its centre is a mean and needn't be a level. Weight in a distant band can pull a mark far out, and the centre too.", "Densities of states are of both spins, and are converged to about 5%, except beside narrow peaks and in dips. Those at the Fermi level are averaged over about 0.1 eV, so beside a steep edge they take in its tail.", "The empty d shell of Ca is projected on for the shares, and not for the counts.", "The d shell of Ca is wide enough to take in part of the neighbours' states, so its weight at the Fermi level can be too high."], "caution": "Some of these results are doubtful; see the notes after them.", "values": {"filled_shells": {"Pd 4d": {"electrons_per_atom": 9.6, "centre_eV": -2.98, "lower_mark_eV": -4.1, "upper_mark_eV": -1.7}, "Cu 3d": {"electrons_per_atom": 9.8, "centre_eV": -2.56, "lower_mark_eV": -3.7, "upper_mark_eV": -1.6}}, "states_at_the_fermi_level_per_eV_per_atom": 0.3, "mean_states_per_eV_per_atom_in_ranges_from_the_fermi_level": {"−1.5 to 0 eV": 0.45, "−0.3 to 0 eV": 0.3, "0 to 0.3 eV": 0.34, "0 to 1.5 eV": 0.46}, "shares_at_the_fermi_level_percent": {"Ca 3d": 30, "Pd 4d": 13, "Cu 3d": 5, "the rest": 52}, "states_at_the_fermi_level_per_eV_per_atom_of_its_element": {"Ca 3d": 0.23, "Pd 4d": 0.097, "Cu 3d": 0.079}}, "structure": {"cell": {"a": 9.725, "b": 5.53, "c": 7.854, "beta": 104.16}, "sites": [["Ca", "8f", 0.1506, 0.1356, 0.152], ["Pd", "8f", 0.1269, 0.3704, 0.5015], ["Cu", "4e", 0, 0.6484, 0.25]], "relaxed_in": "r²SCAN", "starting_structure": "a calculated one from the Alexandria database"}, "ground_state": {"method": "r²SCAN", "program": "our DFT code", "energy_above_hull_meV_per_atom": 13, "magnetic_order": "none"}, "notes_on_the_results": {"notes": ["Within 1.5 eV of the Fermi level the density of states, per eV and atom and averaged over about 0.1 eV, is highest (1.19) at the lower end of that range. Within 1.5 eV of the Fermi level it is lowest (0.30) at −0.10 eV.", "The rest of the states lies in shells that aren't named, such as most elements' outer s, or in no orbital, as between the atoms. At the Fermi level it is so large that the named shells are a poor description. Most metals' empty p shells aren't projected on, so their neighbours' counts and shares take in part of that weight.", "The remaining notes are on the crystal's structure and ground state.", "The crystal lies 13 meV per atom above another structure of this formula, one built by analogy with a form of Ca₂Pd₂Ag, in space group Immm."]}, "run_times": {"this_property": ["Our DFT code, r²SCAN single point with density of states, 2 runs (10 atoms, 320 k-points, 1,764-point k-mesh for the density of states): 36 to 85 s each on 16 vCPUs.", "Of these, the runs added for the analysis of the shells (methods run: r²SCAN) used 23 vCPU-minutes.", "Of these, the runs added for the analysis of the Fermi level (methods run: r²SCAN) used 9.6 vCPU-minutes.", "A calculation may also rest on runs that weren't added for it."]}}